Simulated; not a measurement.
{"formula": "Cs2PbI2Br2", "space_group": "I4/mmm", "property": "refractive index and optical absorption", "method": {"name": "r²SCAN with spin–orbit coupling, by independent particles, with the shift that would give HSE06's gap without the coupling, and without excitons, local fields or phonons", "program": "dft", "known_error": "In our tests it missed 15 measured gaps of compounds of Tl, Pb or Bi by 0.4 eV on average, mostly too low, and eight refractive indices were 4% too high."}, "notes": ["Each transition is smeared by 0.1 eV, which limits how well an onset is placed.", "If this is a halide perovskite, its gap with the coupling is far too narrow: in our tests by 0.5 eV with germanium, and in static cubic cells by 1.1 to 2.1 with tin and 1.5 with lead.", "The remaining notes are on the crystal's structure and ground state.", "Without spin–orbit coupling, the gap in r²SCAN+rVV10 of a halide of Tl or Pb is typically about 10% too narrow.", "With spin–orbit coupling a gap in r²SCAN+rVV10 is usually too narrow, so it needn't be nearer the real one than the gap without."], "structure": {"cell": {"a": 5.857, "c": 19.002}, "sites": [["Cs", "4e", 0, 0, 0.3675], ["Pb", "2a", 0, 0, 0], ["I", "4e", 0, 0, 0.1683], ["Br", "4c", 0, 0.5, 0]], "relaxed_in": "r²SCAN+rVV10", "starting_structure": "a calculated one, made by putting other elements into a structure from the Materials Project or the Crystallography Open Database and relaxing it with the learned potential PET-OMat"}, "values": {"refractive_index_at_long_wavelengths": 2.03, "electronic_permittivity": 4.12, "refractive_index_at_589_nm": 2.16, "refractive_index_at_589_nm_by_polarisation": {"across c": 2.14, "along c": 2.21}, "birefringence_at_long_wavelengths": 0.016, "birefringence_at_589_nm": 0.078, "abbe_number": null, "onset_of_direct_absorption_at_1_per_μm_eV": 1.8, "onset_above_band_gap_eV": 0.0, "onset_of_direct_absorption_at_10_per_μm_eV": 3.02, "direct_absorption_at_589_nm_per_μm": 3.2, "efficiency_of_an_ideal_solar_cell_0.5_μm_thick_by_direct_absorption_percent": 26.5}, "ground_state": {"method": "r²SCAN+rVV10", "program": "dft", "energy_above_hull_meV_per_atom": 14, "magnetic_order": "none"}, "notes_on_the_results": {"notes": ["Every transition is moved up by 0.27 eV, which without the coupling would make the least direct gap 2.67 eV, as in HSE06. The coupling narrows r²SCAN's least direct gap by 0.86 eV, to 1.53 eV, which the shift makes 1.80 eV. It narrows r²SCAN's band gap by 0.86 eV, and the same change turns the 2.67 eV in HSE06 into 1.80 eV.", "Some polarisation reaches 1 per μm at 1.80 eV, and at 2.19 eV all of them do, a spread of 0.39 eV. By axis, it is first reached at 1.80 eV across c and 2.19 eV along c.", "Up to 9 eV, the mean ε₂, smoothed by 0.1 eV, has peaks of 2.3 at 3.2 eV, 4.1 at 4.5 eV and 3.5 at 6.7 eV.", "Light of 589 nm lies above the direct gap, so the index there is the real part of a complex one, which we haven't tested and which can change fast with the wavelength. The mean index doesn't rise from 656 nm to 486, where it is 2.26 and 2.21, so it has no Abbe number.", "Sunlight (AM1.5G) offers 19.6 mA/cm² above the band gap of 1.80 eV, of which a film 500 nm thick on a mirror, with no reflection at its front, absorbs 19.2. With only the radiative loss of a perfect absorber with that gap, a film's efficiency would be 26.5%.", "Without the coupling, by the same functional and shift, absorption would reach 1 per μm at 2.67 eV, which is at its band gap of 2.67 eV; the spread between polarisations would be 0.86 eV; the index at 589 nm would be 2.10; a film's efficiency would be 9.3%."]}, "run_times": {"this_property": ["r²SCAN single point, 2 runs (7 atoms): 6 s (147 k-points) and 7 s (32 k-points) on 4 vCPUs.", "r²SCAN single point with band energies, 2 runs (7 atoms, 32 k-points): 14 s (bands at 41 k-points) and 16 s (bands at 16 k-points) on 4 vCPUs (Intel Xeon).", "HSE06 single point with band energies (7 atoms, 32 k-points, bands at 1 k-point): 7 s on 16 vCPUs (AMD EPYC).", "r²SCAN+SOC single point with band energies (7 atoms, 32 k-points, with a search for the band edges over many further k-points): 7 s on 16 vCPUs (AMD EPYC).", "r²SCAN+SOC single point with independent-particle optics (7 atoms, 75 k-points, 4,800-point k-mesh for the optics, 188 bands): 3.5 min on 16 vCPUs (AMD EPYC).", "r²SCAN single point with independent-particle optics (7 atoms, 75 k-points, 4,800-point k-mesh for the optics, 94 bands): 30 s on 16 vCPUs (AMD EPYC).", "r²SCAN single point with independent-particle optics (7 atoms, 75 k-points, 94 bands, k·p interpolation between the k-points): 46 s on 4 vCPUs (Intel Xeon).", "Together these used 74 vCPU-minutes."]}}